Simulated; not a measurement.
{"formula": "Y4IrGe8", "space_group": "Pmm2", "property": "orbital make-up of the electronic states", "method": {"name": "r²SCAN, with Löwdin's projections of the states", "program": "our DFT code", "known_error": "In our tests on 61 crystals, our DFT code and VASP agreed within 0.05 eV on a centre and 1 point on a share nine times in ten, but another choice of orbitals often changes a share by 10 to 60% of itself, and typically moves a centre by 0.1 eV, or by 0.3 for an early metal's d and 0.7 for a metal's p."}, "notes": ["Our DFT code projects the states on free atoms' orbitals, made orthogonal by Löwdin's method, and our own script averages over energy, so counts and shares are approximate.", "A shell's centre is the mean energy of the middle 80% of its filled states, over all its element's atoms, and its marks are the means around their 10% and 90% points. Its count includes its share of the bonds, so a formally empty shell has one too.", "Energies are from the Fermi level, and states are counted down to −12 eV, or −17 for Y 4d, Ge 4s and Ge 4p. A shell may have gaps between its marks, so its centre is a mean and needn't be a level. Weight in a distant band can pull a mark far out, and the centre too.", "Densities of states are of both spins, and are converged to about 5%, except beside narrow peaks and in dips. Those at the Fermi level are averaged over about 0.1 eV, so beside a steep edge they take in its tail.", "The rest of the states lies in shells that aren't named, such as most elements' outer s, or in no orbital, as between the atoms. Most metals' empty p shells aren't projected on, so their neighbours' counts and shares take in part of that weight.", "The d shell of Y is wide enough to take in part of the neighbours' states, so its weight in the filled states and at the Fermi level can be too high.", "These states are calculated without spin–orbit coupling, which would split Ir 5d."], "structure": {"cell": {"a": 3.997, "b": 4.118, "c": 16.462}, "sites": [["Y", "1a", 0, 0, 0], ["Y", "1b", 0, 0.5, 0.4916], ["Y", "1c", 0.5, 0, 0.2094], ["Y", "1d", 0.5, 0.5, 0.7045], ["Ir", "1a", 0, 0, 0.7854], ["Ge", "1a", 0, 0, 0.3528], ["Ge", "1a", 0, 0, 0.6391], ["Ge", "1b", 0, 0.5, 0.1554], ["Ge", "1b", 0, 0.5, 0.8678], ["Ge", "1c", 0.5, 0, 0.5441], ["Ge", "1c", 0.5, 0, 0.869], ["Ge", "1d", 0.5, 0.5, 0.058], ["Ge", "1d", 0.5, 0.5, 0.3481]], "relaxed_in": "r²SCAN", "starting_structure": "a calculated one from the Alexandria database"}, "values": {"filled_shells": {"Y 4d": {"electrons_per_atom": 2.1, "centre_eV": -2.49, "lower_mark_eV": -8.2, "upper_mark_eV": -0.4}, "Ir 5d": {"electrons_per_atom": 8.1, "centre_eV": -3.3, "lower_mark_eV": -5.8, "upper_mark_eV": -0.9}, "Ge 4s": {"electrons_per_atom": 1.4, "centre_eV": -8.44, "lower_mark_eV": -11.0, "upper_mark_eV": -3.8}, "Ge 4p": {"electrons_per_atom": 2.7, "centre_eV": -2.85, "lower_mark_eV": -7.3, "upper_mark_eV": -0.6}}, "states_at_the_fermi_level_per_eV_per_atom": 0.35, "mean_states_per_eV_per_atom_in_ranges_from_the_fermi_level": {"−1.5 to 0 eV": 0.58, "−0.3 to 0 eV": 0.44, "0 to 0.3 eV": 0.33, "0 to 1.5 eV": 0.3}, "shares_at_the_fermi_level_percent": {"Ge 4p": 47, "Y 4d": 36, "Ir 5d": 11, "Ge 4s": 4, "the rest": 3}, "states_at_the_fermi_level_per_eV_per_atom_of_its_element": {"Y 4d": 0.41, "Ir 5d": 0.49, "Ge 4s": 0.021, "Ge 4p": 0.27}}, "ground_state": {"method": "r²SCAN", "program": "our DFT code", "energy_above_hull_meV_per_atom": 76, "magnetic_order": "none"}, "notes_on_the_results": {"notes": ["Within 1.5 eV of the Fermi level the density of states, per eV and atom and averaged over about 0.1 eV, is highest (0.69) at −0.70 eV. Within 1.5 eV of the Fermi level it is lowest (0.20) at +1.05 eV."]}, "run_times": {"this_property": ["Our DFT code, r²SCAN single point with density of states (13 atoms, 243 k-points, 1,088-point k-mesh for the density of states): 2.2 min on 16 vCPUs (Intel Xeon)."]}}